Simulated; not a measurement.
{"formula": "Cu2GeTe2Se", "space_group": "Cmc2_1", "property": "band gap", "method": {"name": "HSE06, without phonons or spin–orbit coupling, but for the values that name the coupling", "program": "dft", "known_error": "In our tests on 80 compounds of Cu or Ag, HSE06 missed the measured gap by 0.35 eV on average, and was usually too narrow."}, "notes": ["HSE06's band edges were sought on its k-mesh, at points where the ground state's bands lie at or near their edges, and where its own levels pointed to a narrower gap. So a place that symmetry doesn't fix is usually taken from those bands, and is only rough.", "The change that spin–orbit coupling makes to the gap is from HSE06 made self-consistent with it.", "Coordinates of k are in the reciprocal axes of the conventional cell.", "The remaining notes are on the crystal's structure and ground state.", "r²SCAN+rVV10 puts Cu's and Ag's filled d levels too high, so such a compound's gap is typically 0.6 to 1.1 eV too narrow, and can close."], "structure": {"cell": {"a": 12.38, "b": 7.05, "c": 6.774}, "sites": [["Cu", "8b", 0.1579, 0.1754, 0], ["Ge", "4a", 0, 0.3412, 0.4982], ["Te", "8b", 0.1693, 0.1661, 0.6251], ["Se", "4a", 0, 0.3291, 0.1227]], "relaxed_in": "r²SCAN+rVV10", "starting_structure": "a calculated one from the Alexandria database"}, "values": {"band_gap_eV": 0.43, "gap_type": "indirect", "valence_top_at": "Γ", "conduction_bottom_at": "near k = (0, 0.65, 0.26)", "least_direct_gap_eV": 0.59, "least_direct_gap_at": "Γ", "band_gap_with_spin_orbit_eV": 0.27, "least_direct_gap_with_spin_orbit_eV": 0.44}, "ground_state": {"method": "r²SCAN+rVV10", "program": "dft", "energy_above_hull_meV_per_atom": 48, "band_gap_eV": 0.0, "band_gap_with_spin_orbit_eV": 0.0, "magnetic_order": "none"}, "run_times": {"this_property": ["HSE06 single point with band energies, 6 runs (12 atoms): from 32 s (3×3×3 k-mesh, bands at 8 k-points) to 69 s (64 k-points, bands at 5 k-points) on 16 vCPUs (AMD EPYC), summing to 4.4 min.", "HSE06 single point, 3 runs (12 atoms): from 18 s (3×3×3 k-mesh) to 35 s (64 k-points) on 16 vCPUs (AMD EPYC), summing to 82 s.", "HSE06+SOC single point with band energies, 4 runs (12 atoms, 36 k-points): from 3.3 min (bands at 2 k-points) to 4.8 min (bands at 13 k-points) on 32 vCPUs (AMD EPYC), summing to 18 min.", "Together these used 11 vCPU-hours."]}}